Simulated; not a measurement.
{"formula": "CaY2ZrO6", "space_group": "R3", "property": "surface energy and band edges", "of": {"face": "(0 1 -1 2)", "terminations": ["2 O, with CaZr at 0.32 Å beneath it as cut", "O, with O at 0.26 Å and 2 Y at 0.46 Å beneath it as cut"]}, "method": {"name": "r²SCAN on a slab", "program": "dft"}, "notes": ["The cut breaks 5.9 Y–O (2.20 to 2.27 Å), 2.9 Ca–O (2.29 Å) and 2.9 Zr–O (2.08 Å) bonds per nm², for the two new faces together.", "The slab's two sides differ, so its energy and stress are their means, and any pair of numbers is in the order of the terminations.", "The slab is bare and stoichiometric. A learned potential (PET-OMat) chose its cut.", "The remaining notes are on the crystal's structure and ground state.", "The gap in r²SCAN is typically 20 to 30% too narrow, by our tests."], "caution": "Some of these results are doubtful; see the notes after them.", "values": {"mean_surface_energy_J_per_m2": null, "ionisation_energy_eV": null, "electron_affinity_eV": null}, "structure": {"cell": {"a": 5.707, "c": 14.949}, "sites": [["Ca", "3a", 0, 0, 0], ["Y", "3a", 0, 0, 0.2188], ["Y", "3a", 0, 0, 0.7207], ["Zr", "3a", 0, 0, 0.5086], ["O", "9b", 0.01, 0.3697, 0.7807], ["O", "9b", 0.0586, 0.6748, 0.2741]], "relaxed_in": "r²SCAN", "starting_structure": "a calculated one from the Alexandria database", "slab": {"atoms": 50, "thickness_A": 20.6, "surface_cell": {"a": 5.71, "b": 5.97, "gamma": 90.0}}}, "ground_state": {"method": "r²SCAN", "program": "dft", "energy_above_hull_meV_per_atom": 43, "magnetic_order": "none"}, "notes_on_the_results": {"notes": ["As cut, the slab has an electric field inside, from a polar cut or from charge that passes between its sides, and it wasn't relaxed. Another termination of this face needn't have one. Such a field tilts a slab's levels, and makes its energy depend on its thickness. So its figures are unreliable, and none is given as a value."], "on_the_method": {"known_error": "None applies, since it gives no value."}}, "run_times": {"this_property": ["The learned potential PET-OMat, first guess at the structure, which DFT may not use (10 atoms): 9 s on 4 vCPUs (AMD EPYC).", "The learned potential PET-OMat, screening and relaxations of candidate slabs, 6 runs (at most 128 atoms): from 69 s (1 face) to 8.4 min (14 faces) on 16 vCPUs, summing to 18 min.", "r²SCAN single point, 17 runs: from 23 s (40 atoms, 12 k-points, cell with vacuum) to 4.7 min (90 atoms, 50 k-points, cell with vacuum) on 16 vCPUs, summing to 23 min.", "r²SCAN single point, 6 runs (10 atoms): from 16 s (80 k-points) to 23 s (108 k-points) on 4 vCPUs (Intel Xeon), summing to 2.0 min.", "r²SCAN relaxation in a fixed cell, 2 runs (6 k-points, cell with vacuum): 35 s (40 atoms, 6 steps) and 44 s (60 atoms, 7 steps) on 16 vCPUs (Intel Xeon).", "r²SCAN single point with band energies (60 atoms, 12 k-points, bands at 29 k-points, cell with vacuum): 41 s on 16 vCPUs (AMD EPYC).", "r²SCAN single point with band energies, 2 runs (10 atoms, bands at 1 k-point): 8 s (50 k-points) and 9 s (4×4×4 k-mesh) on 4 vCPUs (Intel Xeon).", "HSE06 single point with band energies (10 atoms, 50 k-points, bands at 6 k-points): 23 s on 16 vCPUs (Intel Xeon).", "HSE06 single point (40 atoms, 6 k-points, cell with vacuum): 38 s on 16 vCPUs (AMD EPYC).", "Together these used 12 vCPU-hours.", "These runs were for 7 cuts of its faces together."]}}